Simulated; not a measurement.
{"material": "KNbO₃/SrSnO₃ on SrZr₀.₅Hf₀.₅O₃(001)", "family": "junctions of perovskite oxides", "design": {"substrate": "SrZr0.5Hf0.5O3", "face": "001", "first": "KNbO3", "second": "SrSnO3"}, "junction": "KNbO₃/SrSnO₃ on SrZr₀.₅Hf₀.₅O₃(001)", "structure": "perovskite", "substrate": "SrZr₀.₅Hf₀.₅O₃", "face": "(001)", "method": {"program": "dft", "version": "0.2.0 for most permittivities and relaxations of superlattices", "settings": "PAW at 520 eV. Each layer is relaxed in r²SCAN as a strained bulk crystal. Its band edges are those of a dielectric-dependent hybrid, which is PBE0 with its share of exact exchange set once to the inverse of the layer's electronic permittivity in r²SCAN. r²SCAN adds the shifts from a finer k-mesh and from spin–orbit coupling. The potentials at the atoms of an r²SCAN superlattice line up the two layers, whose middles are held while the interfaces relax, and the barriers are the mean of its two interfaces'."}, "check_against_measurements": {"summary": "The barrier for holes was compared with five measured junctions (Schafranek et al., 2011; Treske et al., 2015; Baniecki et al., 2017; Kim et al., 2019; Hoffmann et al., 2026), which are too few for a verdict. Two of the five are photoemission values that their authors think 0.3 and 0.4 eV too small, and two more junctions were left out since laboratories disagree. Its mean error was 0.58 eV in a value, more than the measured values' mean size of 0.34 eV, and 0.43 eV in a change between two junctions, which beats predicting no change (0.73 eV) only through one of the five. Two barriers calculated as 1.1 eV were measured as 0.16 and 0.30 eV, and one calculated as −0.54 eV as 0.15 eV. HSE06, which hadn't been chosen beforehand, did better on the same five, with 0.37 eV in a value and 0.16 eV in a change. The barrier for electrons did worse than predicting no change, with a mean error of 1.2 eV on six junctions, whose values were derived from valence offsets and gaps, or from tunnelling fits that their authors call underestimates (Kim et al., 2017 and 2019; Cho et al., 2021). Alloys and the gaps are unchecked.", "properties": {"barrier for holes": {"bar": "missed, with too few cases, an error in a change of 0.43 eV, against a bar of 0.35 and 0.73 for predicting no change, and an error in a value of 0.58 eV, against a bar of 0.17", "least_change_taken_as_resolved": "0.75 eV"}}, "failed": {"barrier for electrons": "an error in a change of 0.83 eV, against a bar of 0.13 and 0.27 for predicting no change"}}, "warnings": "An alloy is one small ordered cell, the interfaces are undoped, and the atoms don't vibrate. Whether a layer could be grown, or would relax its strain, separate or take another structure, is untested. Each bulk layer keeps a centre of inversion, so a ferroelectric is calculated unpolarised. The superlattice's free planes can polarise. In five junctions with a titanate, barring their moves in the plane changed the r²SCAN line-up by up to 0.05 eV. Relaxed in the DFT code's r²SCAN, eleven alloys' lattice constants lay from 0.1% below to 0.8% above the interpolated ones, so an alloy's strains can be out by that much. Two B cations in equal amounts are in rock-salt order, whose gap may be far from a random alloy's. The layers share an AO plane at one interface and a BO₂ plane at the other, and the barriers are the mean of the two. Those planes leave no charge even where the cations' valences differ, so any electron gas is left out.", "definitions": "The barrier for electrons is the second layer's conduction edge less the first's, and that for holes is the first's valence edge less the second's. Of the four methods, the last is the result, and the only one that the check against measurements speaks of. The substrate only sets the lattice in the plane. Strain is positive under tension, against a lattice that in an alloy is interpolated linearly between calculated ones.", "barriers_from_the_first_layer_into_the_second_eV": {"r²SCAN": {"electrons": 0.44, "holes": 0.232}, "HSE06": {"electrons": 0.348, "holes": 0.359}, "dielectric-dependent hybrid": {"electrons": 0.509, "holes": 0.817}, "that hybrid with spin–orbit coupling": {"electrons": 0.546, "holes": 0.819}}, "calculated_alignment": "straddling (type I)", "layers": [{"material": "KNbO₃", "is_an_ordered_model_of_an_alloy": false, "strains_along_the_cell_vectors_in_the_plane_percent": [2.55, 2.55], "principal_strains_in_the_plane_percent": [2.55, 2.55], "strain_along_the_growth_percent": -0.9, "mean_bonds_A": {"Nb–O": 2.026}, "mean_B_O_B_angles_degrees": {"in the plane": 180.0, "across the plane": 180.0}, "electronic_permittivity_r2scan": 5.89, "share_of_exact_exchange": 0.17, "orbitals_of_the_edges_r2scan": {"valence": {"O 2p": 1.0}, "conduction": {"Nb 4d": 1.0}}, "gap_eV": {"r²SCAN": 1.787, "HSE06": 2.65, "dielectric-dependent hybrid": 2.732, "that hybrid with spin–orbit coupling": 2.698}, "structure_before_relaxing_A": {"symbols": ["O", "O", "O", "O", "O", "O", "O", "O", "O", "O", "O", "O", "Nb", "Nb", "Nb", "Nb", "K", "K", "K", "K"], "cell": [[5.796, 0.0, 0.0], [0.0, 5.796, 0.0], [0.0, 0.0, 7.872266]], "positions": [[1.3041, 1.5939, -0.196835], [4.2021, 1.3041, 0.196835], [1.5939, 4.4919, -0.196835], [4.4919, 4.2021, 0.196835], [0.289759, 0.0, 1.968066], [2.608241, 2.898, 1.968066], [1.3041, 1.5939, 4.132967], [4.2021, 1.3041, 3.739298], [1.5939, 4.4919, 4.132967], [4.4919, 4.2021, 3.739298], [-0.289759, 0.0, 5.904199], [3.187759, 2.898, 5.904199], [0.0, 0.0, 0.0], [2.898, 2.898, 0.0], [0.0, 0.0, 3.936133], [2.898, 2.898, 3.936133], [2.898, 0.0, 1.968066], [0.0, 2.898, 1.968066], [2.898, 0.0, 5.904199], [0.0, 2.898, 5.904199]]}, "structure_after_relaxing_A": {"symbols": ["O", "O", "O", "O", "O", "O", "O", "O", "O", "O", "O", "O", "Nb", "Nb", "Nb", "Nb", "K", "K", "K", "K"], "cell": [[5.796, 0.0, 0.0], [0.0, 5.796, 0.0], [0.0, 0.0, 7.919903]], "positions": [[1.449003, 1.448996, 7.919915], [4.347003, 1.449004, -1.2e-05], [1.448997, 4.346996, 7.919915], [4.346997, 4.347004, -1.2e-05], [-3e-06, -5.6e-05, 1.979976], [2.898003, 2.897944, 1.979976], [1.449003, 1.448996, 3.959939], [4.347003, 1.449004, 3.959963], [1.448997, 4.346996, 3.959939], [4.346997, 4.347004, 3.959963], [5.796003, 5.6e-05, 5.939927], [2.897997, 2.898056, 5.939927], [0.0, 0.0, 0.0], [2.898, 2.898, 0.0], [0.0, 0.0, 3.959951], [2.898, 2.898, 3.959951], [2.897997, -7.5e-05, 1.979976], [3e-06, 2.897925, 1.979976], [2.898003, 7.5e-05, 5.939927], [-3e-06, 2.898075, 5.939927]]}}, {"material": "SrSnO₃", "is_an_ordered_model_of_an_alloy": false, "strains_along_the_cell_vectors_in_the_plane_percent": [1.28, 1.28], "principal_strains_in_the_plane_percent": [1.28, 1.28], "strain_along_the_growth_percent": -1.0, "mean_bonds_A": {"Sn–O": 2.071}, "mean_B_O_B_angles_degrees": {"in the plane": 159.4, "across the plane": 156.3}, "electronic_permittivity_r2scan": 4.03, "share_of_exact_exchange": 0.248, "orbitals_of_the_edges_r2scan": {"valence": {"O 2p": 0.992, "Sr 4p": 0.005}, "conduction": {"O 2s": 0.229, "O 2p": 0.222, "Sn 5s": 0.451, "Sr 4s": 0.007, "Sr 5s": 0.091}}, "gap_eV": {"r²SCAN": 2.46, "HSE06": 3.356, "dielectric-dependent hybrid": 4.058, "that hybrid with spin–orbit coupling": 4.063}, "structure_before_relaxing_A": {"symbols": ["O", "O", "O", "O", "O", "O", "O", "O", "O", "O", "O", "O", "Sn", "Sn", "Sn", "Sn", "Sr", "Sr", "Sr", "Sr"], "cell": [[5.796, 0.0, 0.0], [0.0, 5.796, 0.0], [0.0, 0.0, 8.032679]], "positions": [[1.3041, 1.5939, -0.200806], [4.2021, 1.3041, 0.200806], [1.5939, 4.4919, -0.200806], [4.4919, 4.2021, 0.200806], [0.289816, 0.0, 2.00817], [2.608184, 2.898, 2.00817], [1.3041, 1.5939, 4.217145], [4.2021, 1.3041, 3.815534], [1.5939, 4.4919, 4.217145], [4.4919, 4.2021, 3.815534], [-0.289816, 0.0, 6.024509], [3.187816, 2.898, 6.024509], [0.0, 0.0, 0.0], [2.898, 2.898, 0.0], [0.0, 0.0, 4.01634], [2.898, 2.898, 4.01634], [2.898, 0.0, 2.00817], [0.0, 2.898, 2.00817], [2.898, 0.0, 6.024509], [0.0, 2.898, 6.024509]]}, "structure_after_relaxing_A": {"symbols": ["O", "O", "O", "O", "O", "O", "O", "O", "O", "O", "O", "O", "Sn", "Sn", "Sn", "Sn", "Sr", "Sr", "Sr", "Sr"], "cell": [[5.796, 0.0, 0.0], [0.0, 5.796, 0.0], [0.0, 0.0, 8.013276]], "positions": [[1.286909, 1.608903, 7.71848], [4.184909, 1.289097, 0.294796], [1.611091, 4.506903, 7.71848], [4.509091, 4.187097, 0.294796], [0.412179, 0.086229, 2.003319], [2.485821, 2.984229, 2.003319], [1.286909, 1.608903, 4.301434], [4.184909, 1.289097, 3.711842], [1.611091, 4.506903, 4.301434], [4.509091, 4.187097, 3.711842], [5.383821, -0.086229, 6.009957], [3.310179, 2.811771, 6.009957], [0.0, 0.0, -0.0], [2.898, 2.898, -0.0], [0.0, 0.0, 4.006638], [2.898, 2.898, 4.006638], [2.929788, -0.149195, 2.003319], [-0.031788, 2.748805, 2.003319], [2.866212, 0.149195, 6.009957], [0.031788, 3.047195, 6.009957]]}}], "superlattice": {"thicknesses_A": {"KNbO₃": 21.8, "SrSnO₃": 26.0}, "atoms_held": [1, 3, 6, 8, 11, 14, 17, 20, 23, 26, 29, 31, 34, 36, 39, 42, 45, 48, 51, 53, 56, 59, 63, 66, 70, 73, 76, 79, 82, 85, 89, 92, 95, 98, 102, 105, 108, 111, 115, 118], "structure_before_relaxing_A": {"symbols": ["O", "O", "O", "O", "O", "O", "O", "O", "O", "O", "O", "O", "O", "O", "O", "O", "O", "O", "O", "O", "O", "O", "O", "O", "O", "O", "O", "O", "O", "O", "O", "O", "O", "Nb", "Nb", "Nb", "Nb", "Nb", "Nb", "Nb", "Nb", "Nb", "Nb", "Nb", "K", "K", "K", "K", "K", "K", "K", "K", "K", "K", "K", "O", "O", "O", "O", "O", "O", "O", "O", "O", "O", "O", "O", "O", "O", "O", "O", "O", "O", "O", "O", "O", "O", "O", "O", "O", "O", "O", "O", "O", "O", "O", "O", "O", "O", "O", "O", "O", "O", "O", "Sn", "Sn", "Sn", "Sn", "Sn", "Sn", "Sn", "Sn", "Sn", "Sn", "Sn", "Sn", "Sn", "Sr", "Sr", "Sr", "Sr", "Sr", "Sr", "Sr", "Sr", "Sr", "Sr", "Sr", "Sr", "Sr"], "cell": [[5.796, 0.0, 0.0], [0.0, 5.796, 0.0], [0.0, 0.0, 47.82288]], "positions": [[1.449003, 1.448996, 1.2e-05], [1.449003, 1.448996, 7.919915], [1.449003, 1.448996, 15.839818], [4.347003, 1.449004, 7.919891], [4.347003, 1.449004, 15.839794], [1.448997, 4.346996, 1.2e-05], [1.448997, 4.346996, 7.919915], [1.448997, 4.346996, 15.839818], [4.346997, 4.347004, 7.919891], [4.346997, 4.347004, 15.839794], [5.795997, 5.795944, 1.979976], [5.795997, 5.795944, 9.899879], [5.795997, 5.795944, 17.819782], [2.898003, 2.897944, 1.979976], [2.898003, 2.897944, 9.899879], [2.898003, 2.897944, 17.819782], [1.449003, 1.448996, 3.959939], [1.449003, 1.448996, 11.879842], [1.449003, 1.448996, 19.799745], [4.347003, 1.449004, 3.959963], [4.347003, 1.449004, 11.879866], [4.347003, 1.449004, 19.799769], [1.448997, 4.346996, 3.959939], [1.448997, 4.346996, 11.879842], [1.448997, 4.346996, 19.799745], [4.346997, 4.347004, 3.959963], [4.346997, 4.347004, 11.879866], [4.346997, 4.347004, 19.799769], [3e-06, 5.6e-05, 5.939927], [3e-06, 5.6e-05, 13.85983], [2.897997, 2.898056, 5.939927], [2.897997, 2.898056, 13.85983], [2.897997, 2.898056, 21.779733], [-0.0, 0.0, 0.0], [-0.0, 0.0, 7.919903], [-0.0, 0.0, 15.839806], [2.898, 2.898, 7.919903], [2.898, 2.898, 15.839806], [-0.0, 0.0, 3.959951], [-0.0, 0.0, 11.879854], [-0.0, 0.0, 19.799757], [2.898, 2.898, 3.959951], [2.898, 2.898, 11.879854], [2.898, 2.898, 19.799757], [2.897997, 5.795925, 1.979976], [2.897997, 5.795925, 9.899879], [2.897997, 5.795925, 17.819782], [3e-06, 2.897925, 1.979976], [3e-06, 2.897925, 9.899879], [3e-06, 2.897925, 17.819782], [2.898003, 7.5e-05, 5.939927], [2.898003, 7.5e-05, 13.85983], [5.795997, 2.898075, 5.939927], [5.795997, 2.898075, 13.85983], [5.795997, 2.898075, 21.779733], [1.286909, 1.608903, 23.488256], [1.286909, 1.608903, 31.501532], [1.286909, 1.608903, 39.514808], [4.184909, 1.289097, 24.077848], [4.184909, 1.289097, 32.091124], [4.184909, 1.289097, 40.1044], [4.184909, 1.289097, 0.294796], [1.611091, 4.506903, 23.488256], [1.611091, 4.506903, 31.501532], [1.611091, 4.506903, 39.514808], [4.509091, 4.187097, 24.077848], [4.509091, 4.187097, 32.091124], [4.509091, 4.187097, 40.1044], [4.509091, 4.187097, 0.294796], [0.412179, 0.086229, 25.786371], [0.412179, 0.086229, 33.799647], [0.412179, 0.086229, 41.812923], [2.485821, 2.984229, 25.786371], [2.485821, 2.984229, 33.799647], [2.485821, 2.984229, 41.812923], [1.286909, 1.608903, 28.084486], [1.286909, 1.608903, 36.097762], [1.286909, 1.608903, 44.111038], [4.184909, 1.289097, 27.494894], [4.184909, 1.289097, 35.50817], [4.184909, 1.289097, 43.521446], [1.611091, 4.506903, 28.084486], [1.611091, 4.506903, 36.097762], [1.611091, 4.506903, 44.111038], [4.509091, 4.187097, 27.494894], [4.509091, 4.187097, 35.50817], [4.509091, 4.187097, 43.521446], [5.383821, 5.709771, 21.779733], [5.383821, 5.709771, 29.793009], [5.383821, 5.709771, 37.806285], [5.383821, 5.709771, 45.819561], [3.310179, 2.811771, 29.793009], [3.310179, 2.811771, 37.806285], [3.310179, 2.811771, 45.819561], [-0.0, -0.0, 23.783052], [-0.0, -0.0, 31.796328], [-0.0, -0.0, 39.809604], [2.898, 2.898, 23.783052], [2.898, 2.898, 31.796328], [2.898, 2.898, 39.809604], [2.898, 2.898, -0.0], [-0.0, -0.0, 27.78969], [-0.0, -0.0, 35.802966], [-0.0, -0.0, 43.816242], [2.898, 2.898, 27.78969], [2.898, 2.898, 35.802966], [2.898, 2.898, 43.816242], [2.929788, 5.646805, 25.786371], [2.929788, 5.646805, 33.799647], [2.929788, 5.646805, 41.812923], [5.764212, 2.748805, 25.786371], [5.764212, 2.748805, 33.799647], [5.764212, 2.748805, 41.812923], [2.866212, 0.149195, 21.779733], [2.866212, 0.149195, 29.793009], [2.866212, 0.149195, 37.806285], [2.866212, 0.149195, 45.819561], [0.031788, 3.047195, 29.793009], [0.031788, 3.047195, 37.806285], [0.031788, 3.047195, 45.819561]]}, "structure_after_relaxing_A": {"symbols": ["O", "O", "O", "O", "O", "O", "O", "O", "O", "O", "O", "O", "O", "O", "O", "O", "O", "O", "O", "O", "O", "O", "O", "O", "O", "O", "O", "O", "O", "O", "O", "O", "O", "Nb", "Nb", "Nb", "Nb", "Nb", "Nb", "Nb", "Nb", "Nb", "Nb", "Nb", "K", "K", "K", "K", "K", "K", "K", "K", "K", "K", "K", "O", "O", "O", "O", "O", "O", "O", "O", "O", "O", "O", "O", "O", "O", "O", "O", "O", "O", "O", "O", "O", "O", "O", "O", "O", "O", "O", "O", "O", "O", "O", "O", "O", "O", "O", "O", "O", "O", "O", "Sn", "Sn", "Sn", "Sn", "Sn", "Sn", "Sn", "Sn", "Sn", "Sn", "Sn", "Sn", "Sn", "Sr", "Sr", "Sr", "Sr", "Sr", "Sr", "Sr", "Sr", "Sr", "Sr", "Sr", "Sr", "Sr"], "cell": [[5.796, 0.0, 0.0], [0.0, 5.796, 0.0], [0.0, 0.0, 47.82288]], "positions": [[1.417295, 1.42523, -0.210054], [1.449003, 1.448996, 7.919915], [1.412373, 1.415134, 15.830864], [4.347003, 1.449004, 7.919891], [4.313007, 1.481944, 15.8544], [1.427475, 4.396326, -0.223513], [1.448997, 4.346996, 7.919915], [1.412873, 4.380354, 15.829452], [4.346997, 4.347004, 7.919891], [4.312882, 4.313092, 15.853332], [5.8519, 5.796175, 1.968745], [5.795997, 5.795944, 9.899879], [5.786499, 5.792471, 17.82601], [2.792154, 2.90391, 2.030249], [2.898003, 2.897944, 9.899879], [2.803139, 2.898607, 17.806578], [1.412051, 1.415553, 3.996711], [1.449003, 1.448996, 11.879842], [1.44791, 1.39006, 19.881227], [4.319143, 1.483249, 3.947607], [4.347003, 1.449004, 11.879866], [4.30984, 1.464272, 19.725895], [1.413162, 4.388573, 3.999138], [1.448997, 4.346996, 11.879842], [1.446096, 4.401982, 19.880595], [4.319963, 4.322745, 3.949611], [4.346997, 4.347004, 11.879866], [4.302026, 4.337935, 19.735603], [-0.039156, 0.002205, 5.949362], [3e-06, 5.6e-05, 13.85983], [2.882324, 2.899165, 5.946854], [2.897997, 2.898056, 13.85983], [3.028725, 2.867594, 21.715604], [-0.037248, 0.025205, 0.012679], [0.0, 0.0, 7.919903], [0.198598, -0.000128, 15.838289], [2.898, 2.898, 7.919903], [3.092743, 2.898131, 15.843374], [0.200945, 0.002923, 3.98125], [0.0, 0.0, 11.879854], [0.177127, 0.001288, 19.802703], [3.097303, 2.902335, 3.950482], [2.898, 2.898, 11.879854], [3.101625, 2.902445, 19.786434], [2.946171, 5.805329, 1.98764], [2.897997, 5.795925, 9.899879], [2.996341, 5.796662, 17.794085], [0.058369, 2.912161, 1.983074], [3e-06, 2.897925, 9.899879], [0.109642, 2.898101, 17.818087], [2.953847, 0.002933, 5.968484], [2.898003, 7.5e-05, 13.85983], [5.845368, 2.90015, 5.970397], [5.795997, 2.898075, 13.85983], [5.856215, 2.917376, 21.81562], [1.42268, 1.480279, 23.594091], [1.286909, 1.608903, 31.501532], [1.283706, 1.610504, 39.523421], [4.248702, 1.319626, 23.969336], [4.184909, 1.289097, 32.091124], [4.181951, 1.285158, 40.109224], [4.393219, 1.430027, 0.036349], [1.634014, 4.499752, 23.560753], [1.611091, 4.506903, 31.501532], [1.613497, 4.508289, 39.519834], [4.449329, 4.252339, 24.005962], [4.509091, 4.187097, 32.091124], [4.510888, 4.183107, 40.108471], [4.386273, 4.387192, 0.020832], [0.36836, 0.057434, 25.790156], [0.412179, 0.086229, 33.799647], [0.397899, 0.07635, 41.809701], [2.524104, 2.972269, 25.788503], [2.485821, 2.984229, 33.799647], [2.500138, 2.984067, 41.812759], [1.280121, 1.617042, 28.065428], [1.286909, 1.608903, 36.097762], [1.254257, 1.6318, 44.077562], [4.177784, 1.282544, 27.49428], [4.184909, 1.289097, 35.50817], [4.16116, 1.257415, 43.571637], [1.619382, 4.514637, 28.077099], [1.611091, 4.506903, 36.097762], [1.636676, 4.528606, 44.089737], [4.525269, 4.170764, 27.504138], [4.509091, 4.187097, 35.50817], [4.530185, 4.15779, 43.586567], [5.555529, 5.78765, 21.706216], [5.385435, 5.712561, 29.79443], [5.383821, 5.709771, 37.806285], [5.527342, 5.774617, 45.832278], [3.307933, 2.808367, 29.795234], [3.310179, 2.811771, 37.806285], [3.214155, 2.832774, 45.822071], [0.039927, -0.022945, 23.776521], [0.0, 0.0, 31.796328], [-0.00263, -0.001842, 39.806179], [2.894508, 2.887315, 23.784897], [2.898, 2.898, 31.796328], [2.899565, 2.896703, 39.807396], [2.896181, 2.92152, 0.009093], [-0.00559, -8.9e-05, 27.789826], [0.0, 0.0, 35.802966], [0.0116, -0.010226, 43.809897], [2.90448, 2.902783, 27.790537], [2.898, 2.898, 35.802966], [2.881764, 2.885954, 43.816288], [2.914439, 5.681942, 25.748816], [2.929788, 5.646805, 33.799647], [2.925922, 5.641808, 41.818969], [5.775102, 2.765024, 25.758399], [5.764212, 2.748805, 33.799647], [5.76551, 2.744868, 41.821869], [2.972371, 0.054223, 21.858753], [2.864562, 0.152095, 29.784733], [2.866212, 0.149195, 37.806285], [2.897083, 0.079745, 45.8553], [0.033182, 3.047416, 29.782834], [0.031788, 3.047195, 37.806285], [-0.010127, 2.975561, 45.857013]]}}, "run_times": ["r²SCAN relaxation of a strained layer in the DFT code, 4 runs (20 atoms): 17 to 41 s each on 16 vCPUs (AMD EPYC, Intel Xeon).", "r²SCAN bands and permittivity of a strained layer in the DFT code (20 atoms): 180 s on 16 vCPUs (AMD EPYC).", "r²SCAN, HSE06, dielectric-dependent hybrid and spin–orbit levels of a strained layer in the DFT code, 2 runs (20 atoms): 100 to 175 s each on 16 vCPUs (AMD EPYC, Intel Xeon).", "r²SCAN bands and permittivity of a strained layer in the DFT code (20 atoms): 126 s on 16 vCPUs (Intel Xeon).", "r²SCAN relaxation of the superlattice (120 atoms): 190 s on 16 vCPUs (AMD EPYC)."]}